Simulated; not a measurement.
{"formula": "GdCuSn", "space_group": "P6_3mc", "property": "relaxed structure and formation energy", "method": {"name": "r²SCAN", "program": "dft", "known_error": "On alloys and other crystals with few anions or none in our tests, it missed measured formation enthalpies by 0.05 eV per atom and volumes by 1.5% on average. Its competing phases and elements may have used one too. Put on one zero, their energies agreed within 0.13 meV per atom in nine of ten, but about one magnetic run in fifty ended in another state."}, "notes": ["A learned potential took the relaxation's first steps, and DFT finished it. No distortion of lower symmetry was looked for, except any that an order of spins or orbitals brings, so the crystal may be unstable against one.", "The values with spin–orbit coupling rest on a further run, with no atom moved and the spins started along c. All the others leave it out.", "The hull is built from a list of measured and predicted phases of these elements, in the same method. Most of those were relaxed by a learned potential and then loosely by DFT, which in a few left the potential's cell as it was.", "In our tests the cohesive energies of 22 transition metals missed by 0.4 eV per atom on average, and a compound carries its elements' errors in proportion.", "The states at the Fermi level are averaged over about 0.1 eV.", "The formation energy is relative to ferromagnetic hcp Gd, fcc Cu and grey Sn.", "A real form can lie above another if it is made at high pressure or temperature. DFT can also misrank two forms, as r²SCAN puts rutile above anatase, and hcp Co above bcc.", "r²SCAN puts grey tin, the reference for Sn, about 0.1 eV per atom too far below white tin, the metal (against the real difference in Mehl et al., arXiv:2010.07168). So a metal's formation energy can be about 0.1 eV too high for each Sn atom, as our fit to measured intermetallics also finds, with a wide scatter. That changes its energy above the hull only where elemental Sn is a competing phase.", "r²SCAN can choose the wrong magnetic order in a metal."], "values": {"formation_energy_eV_per_atom": -0.63, "energy_above_hull_meV_per_atom": 6, "cohesive_energy_eV_per_atom": 4.36, "band_gap_eV": 0.0, "states_at_fermi_level_per_eV_per_atom": 0.11, "unenhanced_sommerfeld_coefficient_mJ_per_K2_per_mol_of_atoms": 0.25, "density_g_per_cm3": 8.56, "volume_Å3_per_atom": 21.94, "magnetic_order": "antiferromagnetic", "kind_of_order_is_decided_in_this_method": true, "net_moment_μB_per_formula_unit": 0.0, "formation_energy_with_spin_orbit_eV_per_atom": -0.632, "band_gap_with_spin_orbit_eV": 0.0, "states_at_fermi_level_with_spin_orbit_per_eV_per_atom": 0.11, "dimensions_of_bonding": 3, "is_polar": true, "nearest_neighbours_Å": {"Cu–Sn": 2.7, "Gd–Cu": 2.94}, "neighbours": {"Gd": "6 Cu (3 at 2.94 and 3 at 3.52 Å), 6 Sn (3 at 3.13 and 3 at 3.29 Å) and 2 Gd at 3.69 Å", "Cu": "4 Sn (3 at 2.70 and 1 at 3.05 Å) and 6 Gd (3 at 2.94 and 3 at 3.52 Å)", "Sn": "4 Cu (3 at 2.70 and 1 at 3.05 Å) and 6 Gd (3 at 3.13 and 3 at 3.29 Å)"}, "lowest_mixture_of_other_formulas": [{"formula": "Gd3Cu4Sn4", "space_group": "Immm", "share_of_atoms": 0.624, "formation_energy_eV_per_atom": -0.538}, {"formula": "Gd5Sn3", "space_group": "I4/mcm", "share_of_atoms": 0.227, "formation_energy_eV_per_atom": -0.842, "structure_is_by_analogy": true}, {"formula": "GdCu5Sn", "space_group": "Pnma", "share_of_atoms": 0.149, "formation_energy_eV_per_atom": -0.251, "structure_is_from": "the Materials Project"}], "energy_above_that_mixture_meV_per_atom": -65}, "structure": {"cell": {"a": 4.539, "c": 7.38}, "sites": [["Gd", "2a", 0, 0, 0], ["Cu", "2b", "1/3", "2/3", 0.1818], ["Sn", "2b", "1/3", "2/3", 0.7688]], "relaxed_in": "r²SCAN", "before_relaxation": {"source": "a calculated one from the Materials Project", "space_group": "P6_3mc", "cell": {"a": 4.531, "c": 7.416}, "sites": [["Gd", "2a", 0, 0, 0], ["Cu", "2b", "1/3", "2/3", 0.1819], ["Sn", "2b", "1/3", "2/3", 0.7697]]}}, "measured": ["The measured magnetic order is antiferromagnetic, from the magnetic susceptibility, on a polycrystal, at low temperature (Baran et al., Journal of Alloys and Compounds, 1997).", "The measured Néel temperature is 24 K (quoted by Devishvili, thesis, 2010).", "The measured direction of the moments is along c, at a low temperature, by Mössbauer spectroscopy (quoted by Devishvili, thesis, 2010).", "A real order can be non-collinear, or repeat over a longer distance than any of the few arrangements that are calculated."], "notes_on_the_results": {"notes": ["The crystal lies 6 meV per atom above another structure of this formula, one built by analogy with a form of GdAuSn, in space group F-43m. That structure has a formation energy of −0.635 eV per atom and 22.9 Å³ per atom, and is listed with 3 atoms in its primitive cell. On its own mesh of k-points, that structure's gap is zero in r²SCAN.", "The relaxed crystal is itself among the listed phases, one from the Materials Project, and the Materials Project or the COD lists a sample in its space group.", "Its electrons could fill whole bands, but these overlap the next by at least 0.99 eV."]}, "run_times": {"relaxation_and_ground_state": ["r²SCAN single point, 6 runs (6 atoms, spin-polarised): from 9 s (75 k-points) to 36 s (1,008 k-points) on 4 vCPUs (AMD EPYC), summing to 2.0 min.", "r²SCAN single point, 5 runs (12 atoms, spin-polarised): from 14 s (243 k-points, light settings) to 46 s (300 k-points, light settings) on 16 vCPUs (AMD EPYC), summing to 2.7 min.", "r²SCAN relaxation (6 atoms, 320 k-points, spin-polarised, 5 steps): 33 s on 4 vCPUs (AMD EPYC).", "r²SCAN single point with band energies (12 atoms, 504 k-points, bands at 170 k-points, spin-polarised): 80 s on 16 vCPUs (AMD EPYC).", "r²SCAN single point with density of states (12 atoms, 64 k-points, 512-point k-mesh for the density of states, spin-polarised): 30 s on 16 vCPUs (AMD EPYC).", "r²SCAN+SOC single point with density of states (12 atoms, 64 k-points, 512-point k-mesh for the density of states): 7.0 min on 16 vCPUs (AMD EPYC).", "Together these used 3.2 vCPU-hours."]}}